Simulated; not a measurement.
{"formula": "Sc3Ru2Ga", "space_group": "P4/mmm", "property": "plasma frequency and Fermi velocity", "method": {"name": "r²SCAN", "program": "The DFT code and BoltzTraP2 26.3.1", "known_error": "In our tests on 28 metals, its plasma frequencies missed the measured ones by 13% in the median and were mostly too high, most of all in the magnets Fe and FeSn, at 1.7 and 2.6 times the measured."}, "notes": ["BoltzTraP2 interpolated the bands from 192 irreducible k-points. The sums over the Fermi surface are at 300 K, without spin–orbit coupling. The plasma frequency is Drude's, unscreened. All electrons are taken to have one mean free path λ, which isn't calculated. Correlations that make electrons heavier are left out."], "values": {"plasma_frequency_eV": 5.06, "rms_fermi_velocity_1e5_m_per_s": 5.77, "resistivity_times_mean_free_path_1e-16_ohm_m2": 11.9, "lowest_plasma_frequency_eV": 3.77, "highest_plasma_frequency_eV": 5.59, "resistivity_times_mean_free_path_along_best_axis_1e-16_ohm_m2": 9.97, "resistivity_times_mean_free_path_along_worst_axis_1e-16_ohm_m2": 19.3}, "structure": {"cell": {"a": 3.264, "c": 9.646}, "sites": [["Sc", "1a", 0, 0, 0], ["Sc", "2g", 0, 0, 0.3176], ["Ru", "2h", 0.5, 0.5, 0.1671], ["Ga", "1d", 0.5, 0.5, 0.5]], "relaxed_in": "r²SCAN", "starting_structure": "a calculated one from the Alexandria database"}, "ground_state": {"method": "r²SCAN", "program": "dft", "energy_above_hull_meV_per_atom": 0, "magnetic_order": "none"}, "notes_on_the_results": {"notes": ["The plasma frequency is 5.59 eV in the ab plane and 3.77 along c, with a root mean square of 5.06. On their own k-mesh, these sums have 0.50 states per eV and atom at the Fermi level.", "The resistivity times λ is 9.97 × 10⁻¹⁶ Ω m² in the ab plane and 19.3 along c, with a harmonic mean of 11.9."]}, "run_times": {"this_property": ["r²SCAN single point with band energies, 3 runs (6 atoms, 432 k-points): from 11 s (bands at 84 k-points) to 23 s (bands at 320 k-points) on 4 vCPUs (AMD EPYC), summing to 52 s.", "BoltzTraP2, band interpolation and Boltzmann transport, 2 runs (6 atoms, 4 bands): 9 s (192 irreducible k-points) and 11 s (84 irreducible k-points) on 4 vCPUs (AMD EPYC).", "Together these used 4.8 vCPU-minutes."]}}